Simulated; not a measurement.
{"formula": "K(NH3)2NH2", "space_group": "C222_1", "property": "electronic permittivity and Born charges", "method": {"name": "HSE06 perturbation theory, with the ions held, on the structure from r²SCAN+rVV10", "program": "dft", "known_error": "In our tests of HSE06 on 19 crystals without moments, the electronic permittivity was typically 2% from the measured one, and at worst 35% too low, but no tested crystal was molecular or hydrogen-bonded."}, "notes": ["The indices and the reflectance, at normal incidence, hold well below the gap and above the vibrations, and the polarisability is by Clausius and Mossotti's relation. A single permittivity is a mean over directions, and the single index and the reflectance follow from the mean electronic permittivity. The principal indices are listed lowest first, and the birefringence is their spread.", "Tensors have x along a and y in the plane of a and b, and a Born tensor is that of the atom at its site's listed position, with a row for each direction of the field. An element's sites are numbered in the structure's order.", "The structure's stability wasn't tested in HSE06.", "The remaining notes are on the crystal's structure and ground state.", "The gap in r²SCAN+rVV10 is typically 20 to 30% too narrow, by our tests."], "structure": {"cell": {"a": 6.699, "b": 9.759, "c": 6.514}, "sites": [["K", "4b", 0, 0.0619, 0.25], ["N", "4a", 0.6783, 0, 0], ["N", "8c", 0.2307, 0.1799, 0.912], ["H", "8c", 0.0818, 0.4968, 0.8783], ["H", "8c", 0.1314, 0.3426, 0.4695], ["H", "8c", 0.2072, 0.2829, 0.9378], ["H", "8c", 0.2438, 0.1649, 0.7574]], "relaxed_in": "r²SCAN+rVV10", "starting_structure": "a calculated one from the Materials Project"}, "values": {"electronic_permittivity": 2.41, "refractive_index": 1.55, "principal_refractive_indices": [1.512, 1.528, 1.619], "birefringence": 0.107, "reflectance_below_the_gap": 0.047, "electronic_polarisability_Å3_per_formula_unit": 8.14, "electronic_permittivity_tensor": [[2.33, 0, 0], [0, 2.62, 0], [0, 0, 2.28]], "born_charges_e": [{"site": "K", "mean": 1.14, "tensor": [[1.19, 0, 0.08], [0, 1.07, 0], [0.09, 0, 1.15]]}, {"site": "N1", "mean": -1.3, "tensor": [[-0.94, 0, 0], [0, -1.91, 0.01], [0, 0.04, -1.06]]}, {"site": "N2", "mean": -0.93, "tensor": [[-0.77, 0.06, 0.13], [0.07, -1.25, -0.16], [0.11, -0.09, -0.79]]}, {"site": "H1", "mean": 0.06, "tensor": [[-0.06, -0.02, -0.19], [-0.01, 0.26, -0.02], [-0.22, -0.02, -0.02]]}, {"site": "H2", "mean": 0.25, "tensor": [[0.23, -0.11, -0.02], [-0.09, 0.31, 0.07], [0.03, 0.08, 0.22]]}, {"site": "H3", "mean": 0.41, "tensor": [[0.24, -0.12, -0.1], [-0.15, 0.78, 0.19], [-0.09, 0.14, 0.21]]}, {"site": "H4", "mean": 0.29, "tensor": [[0.23, 0.01, -0.04], [0.02, 0.32, 0.16], [0.02, 0.17, 0.33]]}]}, "ground_state": {"method": "r²SCAN+rVV10", "program": "dft", "energy_above_hull_meV_per_atom": 0, "magnetic_order": "none"}, "run_times": {"this_property": ["HSE06 single point (24 atoms, 16 k-points): 9 s on 16 vCPUs (AMD EPYC).", "HSE06 DFPT permittivity and Born charges with their ground state (24 atoms, 16 k-points, further k-points of its own for the field's response): 29 s on 16 vCPUs (AMD EPYC).", "Together these used 10 vCPU-minutes."]}}